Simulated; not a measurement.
{"formula": "Fe3CoPt12", "space_group": "P4/mmm", "property": "electric field gradients and quadrupole couplings", "method": {"name": "r²SCAN", "program": "dft", "known_error": "These runs use the DFT code's usual PAW data, as the ground state did."}, "notes": ["The gradients are for atoms at rest. Vzz is the tensor's principal value of largest size. A coupling is the size of eQVzz/h, for the isotope's tabulated quadrupole moment Q (Stone, IAEA, INDC(NDS)-0833, 2021). A site's number counts its element's sites in the structure's order.", "Spin–orbit coupling is left out, which can move the gradients at and beside Pt. In our tests it moved some heavy elements' by next to nothing, and Bi's in Bi₂Se₃ by over half.", "The remaining notes are on the crystal's structure and ground state.", "r²SCAN can give a metal moments that are too large, or that the real one lacks, and can choose the wrong order."], "caution": "Some of these results are doubtful; see the notes after them.", "values": {"sites": {"Fe1": {"Vzz_1e21_V_per_m2": 0.52, "asymmetry": 0.06}, "Fe2": {"Vzz_1e21_V_per_m2": 1.47, "asymmetry": 0.38}, "Co": {"Vzz_1e21_V_per_m2": -2.41, "asymmetry": 0.16, "isotope": "59Co", "quadrupole_coupling_size_MHz": 24.5, "highest_NQR_line_MHz": 5.23}, "Pt1": {"Vzz_1e21_V_per_m2": -6.01, "asymmetry": 0.06, "Vzz_axis": "along c"}, "Pt2": {"Vzz_1e21_V_per_m2": -3.53, "asymmetry": 0.09, "Vzz_axis": "along c"}, "Pt3": {"Vzz_1e21_V_per_m2": -6.51, "asymmetry": 0.42, "Vzz_axis": "along c"}, "Pt4": {"Vzz_1e21_V_per_m2": -6.09, "asymmetry": 0.15, "Vzz_axis": "at right angles to c"}, "Pt5": {"Vzz_1e21_V_per_m2": -5.14, "asymmetry": 0.29, "Vzz_axis": "at right angles to c"}}}, "structure": {"cell": {"a": 3.875, "c": 15.562}, "sites": [["Fe", "1a", 0, 0, 0], ["Fe", "2g", 0, 0, 0.2525], ["Co", "1b", 0, 0, 0.5], ["Pt", "1c", 0.5, 0.5, 0], ["Pt", "1d", 0.5, 0.5, 0.5], ["Pt", "2h", 0.5, 0.5, 0.25], ["Pt", "4i", 0, 0.5, 0.1252], ["Pt", "4i", 0, 0.5, 0.375]], "relaxed_in": "r²SCAN", "starting_structure": "a calculated one from the Alexandria database"}, "ground_state": {"method": "r²SCAN", "program": "dft", "energy_above_hull_meV_per_atom": 0, "magnetic_order": "antiferromagnetic"}, "notes_on_the_results": {"notes": ["At Pt4, a coarser mesh of k-points changes the gradient by 6%.", "At Pt5, a coarser mesh of k-points changes the gradient by 10%.", "By Löwdin's projections in the DFT code, Pt1's d orbitals hold 8.99 electrons, and dxy + dx²−y² − (dxz + dyz)/2 − dz² is +0.06, with z along the axis of Vzz; Pt3's d orbitals hold 8.99 electrons, and dxy + dx²−y² − (dxz + dyz)/2 − dz² is +0.07, with z along the axis of Vzz; Pt4's d orbitals hold 8.99 electrons, and dxy + dx²−y² − (dxz + dyz)/2 − dz² is +0.07, with z along the axis of Vzz. These counts move charge from anions to cations, so they compare only between sites with like neighbours, and to about 0.03 electron. A positive imbalance makes Vzz more positive, but uneven p orbitals, which aren't counted, often outweigh it.", "The gradient at Pt1, Pt2, Pt3, Pt4 and Pt5 is what is left of large parts that cancel.", "At Fe1, Fe2 and Co, a coarser mesh of k-points may change the gradient by up to a quarter, or by 0.04 × 10²¹ V/m² where it is small.", "We haven't compared a gradient at Pt1, Pt2, Pt3, Pt4 and Pt5 with measurement, so the known error doesn't cover it.", "The gradients are those of the magnetic state, whose order, uneven filling of the orbitals or slight distortion can give a site a gradient or an asymmetry that the structure's symmetry forbids. Where it makes a site's atoms differ, the largest is given. Vzz runs from −6.09 to −5.02 at Pt4 and from −5.14 to −4.16 at Pt5. An NQR line leaves out the hyperfine field of that order, which would split it.", "The remaining notes are on the crystal's structure and ground state.", "In its magnetic order, a distortion strains the crystal by up to 0.5% and shifts atoms by up to 0.01 Å, which is averaged out in the structure that is given."]}, "run_times": {"this_property": ["r²SCAN single point with electric field gradients (32 atoms, 252 k-points, spin-polarised): 8.9 min on 16 vCPUs (Intel Xeon).", "r²SCAN single point with electric field gradients on a coarser k-mesh as a check (32 atoms, 112 k-points, spin-polarised): 4.3 min on 16 vCPUs (Intel Xeon).", "r²SCAN single point (32 atoms, 324 k-points, spin-polarised): 3.9 min on 16 vCPUs (Intel Xeon).", "Together these used 4.6 vCPU-hours."]}}